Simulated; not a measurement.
{"material": "amorphous Al₂O₃", "defect": "H in place of O", "method": "These results are calculated by density functional theory, in the hybrid HSE06 unless a key names another functional. The film is modelled by 6 periodic cells, with no surface, which were chosen from 8 for a low energy and a wide gap. First the learned potential PET-MAD-S 1.6 quenched them from the melt at about 60 K/ps, with springs to keep hot anions from pairing. r²SCAN then aged each by keeping whichever of over 100 local disturbances lowered it, and r²SCAN+rVV10 relaxed it to zero stress. Plain r²SCAN then relaxed its atoms once more. Each site is a random O atom of a cell. The film only relaxes about the defect, and isn't melted or annealed with it, so an impurity that was there during growth may be bonded otherwise. Our plane-wave PAW DFT code relaxed each charge at fixed volume and spin, first in r²SCAN (500 eV) from distorted starts and from the neighbouring charges' structures, and then in HSE06 (450 eV) from the best of those, at the k-point (¼, ¼, ¼), with Γ too for the band edges. Spin–orbit coupling and zero-point motion are left out. Charged cells have Kumagai and Oba's correction, and vertical levels that of Gake et al., both in our own code, with the film's dielectric constants from perturbation theory in r²SCAN, at Γ in one to three of its cells.", "known_error": "In our tests, mostly on vacancies, H and main-group guests in oxides and nitrides, a site's thermodynamic level in HSE06 moved by 0.05 eV in VASP at the same structures (root mean square), by 0.2 in a cell four times as large, and by 0.2 with 60% more starts, which moved a mean of six sites by 0.1. Most hardly moved, and a few by 1 eV or more. Those starts moved HSE06's vertical levels by 0.4 eV, and formation energies in both HSE06 and r²SCAN by 0.2, apart from two sites in Si₃N₄. Where we compared them, HSE06's gaps of such cells lay from about 1.5 eV under measured ones (SiO₂ and AlN) to about 1 over (Nb₂O₅), so whether a level near an edge is in a real film's gap isn't settled.", "check_against_measurements": "In HSE06, eleven vertical levels in amorphous oxides were 0.9 eV from measured absorption, photoemission and detrapping energies (root mean square), which misses our bar of 0.6, though an absorption also has the attraction that these leave out. The error in a change was 1.2 eV, against 2.1 for predicting none. HSE06's thermodynamic levels in two silicate glasses failed against redox potentials in melts: under 80% of pairs were in order, and changes were worse than predicting none. A melt compensates each charge and these cells don't, and the errors follow the defect's charge, by about 1 eV for each unit.", "definitions": "A level is the Fermi level at which two relaxed charges are equal in energy, whatever barrier lies between them. A vertical level keeps the atoms of its first charge, and has no attraction between electron and hole. Each method's edges are its own highest filled and lowest empty levels of the same cell with nothing added. They can be tail states, and they and the film's own traps can lie on the miscoordinated atoms that a fast quench leaves. U is the level at which a charge gains an electron less that at which it loses one. It is given only at sites where every carrier is on or beside the defect, so its mean needn't be the difference of the mean levels. A carrier counts as spread if under about half of it lies in a sphere of 15 atoms' volume. So small a cell can't hold a shallow, hydrogen-like state. A state with no unpaired electron is spin-restricted. Each method has its own state of each charge, which is the lowest that it found, except that one with a spread carrier has to be 0.7 eV lower to count, and one with a carrier trapped elsewhere 0.5 eV. Charges that weren't tried can be lower, as the film itself can trap further carriers. A bond is any contact within 0.45 Å of the covalent radii's sum that no third atom bridges at over 80°. Formation energies have the Fermi level at the method's own valence edge, and exchange atoms with H₂ molecules and O₂ molecules. They leave out what the glass itself gained, where undoing the defect shows a gain. An atom's spin or share is that in its Voronoi cell.", "charges_tried": ["+1", "0", "−1"], "site": "1 of 6", "place_angstrom": [6.21, 0.95, 7.76], "bonds_of_the_O_that_was_there_in_r2scan": "Al at 1.73, Al at 1.86, Al at 1.94 Å", "the_host_cells_atoms_by_number_of_bonds_in_r2scan": {"Al": {"4": 16, "5": 25, "6": 3}, "O": {"3": 57, "4": 9}}, "structure_before_relaxing_made_from_the_r2scan_host": {"lattice_angstrom": [[10.449, 0.259, -0.019], [0.262, 10.756, 0.165], [-0.018, 0.166, 10.526]], "positions_angstrom": {"Al1": [6.58, 10.98, 6.12], "Al2": [1.52, 3.31, 2.31], "Al3": [10.37, 10.93, 10.51], "Al4": [8.77, 9.14, 6.63], "Al5": [0.96, 8.06, 4.69], "Al6": [7.98, 6.15, 5.68], "Al7": [7.41, 5.79, 0.95], "Al8": [1.61, 1.05, 4.25], "Al9": [8.69, 9.91, 3.99], "Al10": [6.87, 8.11, 9.58], "Al11": [3.22, 6.97, 6.41], "Al12": [0.59, 3.12, 9.96], "Al13": [7.49, 10.69, 8.89], "Al14": [1.97, 8.17, 0.34], "Al15": [7.81, 3.78, 6.49], "Al16": [9.69, 1.61, 2.25], "Al17": [3.84, 7.44, 8.91], "Al18": [6.01, 8.2, 6.85], "Al19": [8.77, 5.45, 8.91], "Al20": [4.64, 2.1, 4.0], "Al21": [2.36, 0.94, 8.54], "Al22": [9.95, 7.95, 9.27], "Al23": [9.3, 7.01, 3.03], "Al24": [0.28, 5.63, 0.72], "Al25": [6.92, 1.86, 1.5], "Al26": [3.53, 3.02, 10.41], "Al27": [8.29, 2.46, 8.82], "Al28": [2.07, 0.73, 1.0], "Al29": [0.48, 2.52, 6.94], "Al30": [1.43, 8.69, 7.69], "Al31": [2.34, 6.33, 3.1], "Al32": [4.79, 7.46, 1.51], "Al33": [3.37, 9.71, 3.6], "Al34": [5.03, 2.28, 7.23], "Al35": [3.55, 10.23, 6.75], "Al36": [7.92, 4.07, 3.42], "Al37": [2.69, 4.0, 5.0], "Al38": [4.94, 5.2, 5.42], "Al39": [5.03, 4.35, 2.28], "Al40": [3.0, 4.25, 7.91], "Al41": [9.11, 1.53, 5.36], "Al42": [6.05, 3.78, 9.64], "Al43": [5.94, 10.16, 3.1], "Al44": [8.3, 9.64, 1.15], "O45": [1.94, 4.58, 3.37], "O46": [7.37, 9.26, 7.85], "O47": [2.87, 2.28, 4.47], "O48": [5.61, 1.81, 5.51], "O49": [8.24, 3.07, 4.85], "O50": [7.26, 5.09, 9.97], "O51": [0.45, 1.38, 5.6], "O52": [5.01, 6.96, 5.99], "O53": [10.07, 8.86, 7.75], "O54": [2.48, 8.13, 3.67], "O55": [6.75, 4.95, 2.36], "O56": [8.8, 0.74, 9.12], "O57": [8.7, 5.3, 7.07], "O58": [3.09, 5.77, 5.11], "O59": [8.58, 5.74, 4.06], "O60": [0.42, 1.44, 0.49], "O61": [3.13, 1.2, 10.1], "O62": [4.38, 0.35, 3.52], "O63": [6.9, 3.4, 7.97], "O64": [2.2, 10.81, 2.81], "O65": [1.96, 10.34, 7.85], "O66": [0.55, 2.14, 3.14], "O67": [9.4, 3.76, 9.33], "O68": [7.03, 10.84, 1.94], "O69": [7.63, 7.79, 6.01], "O70": [8.44, 10.92, 6.26], "O71": [6.68, 4.94, 5.61], "O72": [0.93, 1.95, 8.52], "O73": [2.21, 3.86, 9.5], "O74": [0.57, 3.97, 1.0], "O75": [9.1, 6.2, 1.45], "O76": [1.55, 7.63, 6.25], "O77": [3.39, 8.48, 7.52], "O78": [3.28, 6.01, 8.01], "O79": [5.64, 2.51, 2.51], "O80": [9.16, 0.23, 1.28], "O81": [1.66, 3.81, 6.61], "O82": [7.11, 9.7, 10.31], "O83": [8.29, 7.22, 9.16], "O84": [4.59, 4.06, 4.02], "O85": [6.38, 7.2, 0.72], "O86": [4.09, 6.06, 2.31], "O87": [1.51, 6.75, 1.33], "O88": [4.86, 3.98, 0.5], "O89": [5.26, 9.76, 6.36], "O90": [4.51, 3.19, 8.81], "O91": [9.11, 2.58, 7.05], "O92": [0.46, 6.75, 3.66], "O93": [5.56, 7.6, 8.55], "O94": [9.7, 9.16, 10.57], "O95": [8.35, 2.8, 2.16], "O96": [4.81, 8.87, 2.59], "O97": [3.57, 1.15, 7.28], "O98": [8.56, 8.64, 2.68], "O99": [4.19, 3.9, 6.51], "O100": [6.98, 2.36, 10.28], "O101": [3.71, 7.99, 10.61], "O102": [1.62, 10.07, 10.91], "O103": [2.65, 10.26, 5.2], "O104": [9.19, 0.72, 3.74], "O105": [2.79, 2.45, 1.48], "O106": [7.01, 10.05, 4.48], "O107": [9.82, 9.03, 5.05], "O108": [10.35, 6.18, 9.54], "O109": [1.44, 7.9, 9.27], "H110": [6.21, 0.95, 7.76]}}, "gap_in_hse06_ev": 5.67, "gap_in_r2scan_ev": 4.57, "levels": [{"charges": "+1/0", "above_valence_edge_in_hse06_ev": 5.94, "below_conduction_edge_in_hse06_ev": -0.27, "above_valence_edge_in_r2scan_ev": 5.03, "notes_on_hse06": ["Here it lies above the conduction edge, so charge 0 is at best metastable.", "Here the spin changes on the atoms beside the H, and hardly on the H itself."]}, {"charges": "0/−1", "above_valence_edge_in_hse06_ev": 4.9, "below_conduction_edge_in_hse06_ev": 0.77, "above_valence_edge_in_r2scan_ev": 4.13, "notes_on_hse06": ["Here the spin changes on the atoms beside the H, and hardly on the H itself."]}, {"charges": "+1/−1", "above_valence_edge_in_hse06_ev": 5.42, "below_conduction_edge_in_hse06_ev": 0.25, "above_valence_edge_in_r2scan_ev": 4.58}], "vertical_levels": [{"from_charge": "0", "to_charge": "+1", "above_valence_edge_in_hse06_ev": 3.57, "below_conduction_edge_in_hse06_ev": 2.1}, {"from_charge": "−1", "to_charge": "0", "above_valence_edge_in_hse06_ev": 2.8, "below_conduction_edge_in_hse06_ev": 2.87}], "u_by_charge_in_hse06_ev": {"0": -1.04}, "states_in_hse06": [{"charge": "+1", "unpaired_electrons": 0, "lowest_of_the_charges_tried_at_fermi_levels": "below 5.42 eV", "formation_energy_in_hse06_ev": 0.76, "formation_energy_in_r2scan_ev": 1.81, "correction_included_in_hse06_ev": 0.16, "bonds_of_the_added_H": "Al at 1.60 Å", "unpaired_electrons_tried_in_either_method": [0], "starts": {"HSE06": 1, "r²SCAN": 9}, "largest_force_ev_per_angstrom": 0.02, "relaxed_positions_of_atoms_that_moved_over_0.15_angstrom": {"Al1": [6.54, 10.9, 5.75], "Al34": [5.0, 2.44, 7.21], "O63": [6.8, 3.2, 7.88], "O70": [8.29, 10.95, 6.27], "O97": [3.71, 1.14, 7.36], "O106": [7.05, 9.96, 4.31], "H110": [6.21, 0.91, 8.18]}}, {"charge": "0", "unpaired_electrons": 1, "carriers": "on or beside the defect", "formation_energy_in_hse06_ev": 6.7, "formation_energy_in_r2scan_ev": 6.84, "bonds_of_the_added_H": "Al at 1.84, Al at 1.89 Å", "atoms_with_most_spin": [{"atom": "Al13", "spin": 0.32, "from_the_added_atom_angstrom": 2.0, "bonds": "O at 1.79, O at 1.81, O at 1.86 Å"}, {"atom": "Al27", "spin": 0.17, "from_the_added_atom_angstrom": 3.0, "bonds": "O at 1.82, O at 1.85, O at 1.98, O at 1.98, O at 2.01 Å"}, {"atom": "H110", "spin": 0.14}], "unpaired_electrons_tried_in_either_method": [1], "starts": {"HSE06": 1, "r²SCAN": 10}, "largest_force_ev_per_angstrom": 0.03, "relaxed_positions_of_atoms_that_moved_over_0.15_angstrom": {"Al3": [10.49, 10.87, 10.61], "Al13": [7.66, 10.74, 8.88], "O56": [9.06, 0.68, 9.2], "O63": [6.79, 3.24, 7.89], "O80": [9.27, 0.14, 1.38], "H110": [6.01, 0.84, 7.58]}}, {"charge": "−1", "unpaired_electrons": 0, "carriers": "on or beside the defect", "lowest_of_the_charges_tried_at_fermi_levels": "above 5.42 eV", "formation_energy_in_hse06_ev": 11.6, "formation_energy_in_r2scan_ev": 10.97, "correction_included_in_hse06_ev": 0.27, "bonds_of_the_added_H": "Al at 1.69 Å", "other_minima": [{"uncorrected_energy_over_this_in_hse06_ev": 1.03, "unpaired_electrons": 2, "carriers": "some trapped elsewhere in the film"}], "unpaired_electrons_tried_in_either_method": [0, 2], "starts": {"HSE06": 2, "r²SCAN": 24}, "largest_force_ev_per_angstrom": 0.045, "relaxed_positions_of_atoms_that_moved_over_0.15_angstrom": {"Al1": [6.56, 10.91, 5.88], "Al13": [6.43, 10.67, 8.82], "Al27": [8.32, 2.3, 8.85], "O46": [7.19, 9.27, 7.84], "O56": [9.08, 0.81, 9.21], "O63": [6.86, 3.25, 7.92], "O93": [5.59, 7.43, 8.51], "H110": [4.64, -0.76, 8.84]}}]}